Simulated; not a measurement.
{"formula": "Cs2KMnF6", "space_group": "I4/mmm", "property": "the elastic constants, and the bulk, shear and Young's moduli", "method": {"name": "small strains, starting from the crystal as relaxed in LDA", "program": "our DFT code", "run_in": "LDA", "as_run": ["Our DFT code strained the relaxed crystal, in LDA."], "by_quantity": ["elastic constant C₁₁, elastic constant C₁₂, elastic constant C₁₃, elastic constant C₃₃, elastic constant C₄₄, elastic constant C₆₆: LDA; in the listed cell's axes, as a mean over any domains of the calculated I4/mmm structure"], "in_general": "The cell is strained slightly along each independent direction, its atoms are relaxed, and the elastic constants are read from the stresses, in the ground state's own method and magnetic order. The moduli are Hill's means for a dense polycrystal at 0 K. They say how a perfect crystal gives at first, and nothing of when it yields or breaks. Our DFT code, VASP or ABINIT gives the forces and stresses, and our own scripts fit the constants to them. Outside our DFT code they also relax the atoms, and they correct VASP's stress for its cutoff."}, "notes": ["Our DFT code strained the relaxed crystal, in LDA."], "values": {"bulk_modulus_in_GPa": 49, "shear_modulus_in_GPa": 22, "Young's_modulus_in_GPa": 56}, "structure": {"cell": {"a": 6.103, "c": 9.089}, "sites": [["Cs", "4d", 0, 0.5, 0.25], ["K", "2a", 0, 0, 0], ["Mn", "2b", 0, 0, 0.5], ["F", "4e", 0, 0, 0.2719], ["F", "8h", 0.2868, 0.2868, 0]], "relaxed_in": "LDA", "starting_structure": "a calculated one from the Materials Project"}, "notes_on_the_results": {"notes": ["Elastic constants in GPa (atoms relaxed under strains of about 1%, x along a and y in the plane of a and b): C₁₁ = 78.4, C₁₂ = 46.8, C₁₃ = 25.2, C₃₃ = 91.0, C₄₄ = 16.1, C₆₆ = 32.5.", "A polycrystal, by Hill's mean: bulk modulus 49.1 GPa, shear modulus 21.6 GPa, Young's modulus 56.4 GPa, Poisson's ratio 0.31."]}, "run_times": {"this_calculation": ["Our DFT code, LDA relaxation in a fixed cell for the elastic constants, 5 runs (10 atoms, 11×11×11 k-mesh, spin-polarised): from 32 s (1 step) to 1.9 min (6 steps) on 16 vCPUs, summing to 6.5 min."]}}